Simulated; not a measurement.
{"formula": "PaTe2Cl2", "space_group": "C2/m", "property": "orbital make-up of the electronic states", "method": {"name": "r²SCAN+rVV10, with Löwdin's projections of the states", "program": "our DFT code", "known_error": "In our tests on 61 crystals, our DFT code and VASP agreed within 0.05 eV on a centre and 1 point on a share nine times in ten, but another choice of orbitals often changes a share by 10 to 60% of itself, and typically moves a centre by 0.1 eV, or by 0.3 for an early metal's d and 0.7 for a metal's p."}, "notes": ["Our DFT code projects the states on free atoms' orbitals, made orthogonal by Löwdin's method, and our own script averages over energy, so counts and shares are approximate.", "A shell's centre is the mean energy of the middle 80% of its filled states, over all its element's atoms, and its marks are the means around their 10% and 90% points. Its count includes its share of the bonds, so a formally empty shell has one too.", "Energies are from the Fermi level, and states are counted down to −12 eV, or −17 for Pa 6d, Te 5s, Te 5p and Cl 3p. A shell may have gaps between its marks, so its centre is a mean and needn't be a level. Weight in a distant band can pull a mark far out, and the centre too.", "In reality the 5f states of Pa are much changed by spin–orbit coupling and by correlation, which are left out, so their figures are only a rough guide.", "Densities of states are of both spins, and are converged to about 5%, except beside narrow peaks and in dips. Those at the Fermi level are averaged over about 0.1 eV, so beside a steep edge they take in its tail.", "The rest of the states lies in shells that aren't named, such as most elements' outer s, or in no orbital, as between the atoms. Most metals' empty p shells aren't projected on, so their neighbours' counts and shares take in part of that weight.", "The d shell of Pa is wide enough to take in part of the neighbours' states, so its weight in the filled states and at the Fermi level can be too high.", "These states are calculated without spin–orbit coupling, which would split Te 5p.", "The remaining notes are on the crystal's structure and ground state.", "Few compounds of Pa have been made, so a missing competing phase is likelier than usual.", "A partly filled 5f shell has several states in r²SCAN, and a calculation can end in one that is up to 0.1 eV per atom above the lowest, with another gap and another ranking of the magnetic orders. In our tests, r²SCAN's volumes for metals with moments on uranium, plutonium or americium ran from 6% too small to 15% too large.", "The ground state's moments on protactinium are the spins alone, without the orbital moments that spin–orbit coupling brings. The real moments on protactinium, and their order, may be quite different, and in many such metals they vanish.", "DFT can miss strong correlation in the 5f bands of protactinium, so the real states at the Fermi level may be quite different.", "Without a U, r²SCAN+rVV10 can turn an insulating oxide or halide with moments into a metal.", "r²SCAN+rVV10 can give a metal moments that are too large, or that the real one lacks, and can choose the wrong order."], "caution": "The crystal's structure or ground state is in some doubt; see the notes after the results.", "values": {"filled_shells": {"Pa 6d": {"electrons_per_atom": 2.5, "centre_eV": null, "lower_mark_eV": null, "upper_mark_eV": -1.6}, "Pa 5f": {"electrons_per_atom": 1.7, "centre_eV": -1.66, "lower_mark_eV": -4.8, "upper_mark_eV": -0.2}, "Te 5s": {"electrons_per_atom": 1.8, "centre_eV": -11.14, "lower_mark_eV": -12.5, "upper_mark_eV": -7.1}, "Te 5p": {"electrons_per_atom": 4.1, "centre_eV": -2.68, "lower_mark_eV": -5.5, "upper_mark_eV": -1.2}, "Cl 3p": {"electrons_per_atom": 5.2, "centre_eV": -4.87, "lower_mark_eV": -5.8, "upper_mark_eV": -3.6}}, "states_at_the_fermi_level_per_eV_per_atom": 0.41, "mean_states_per_eV_per_atom_in_ranges_from_the_fermi_level": {"−1.5 to 0 eV": 0.37, "−0.3 to 0 eV": 0.22, "0 to 0.3 eV": 0.38, "0 to 1.5 eV": 1.76}, "shares_at_the_fermi_level_percent": {"Pa 5f": 75, "Te 5p": 16, "Pa 6d": 4, "Cl 3p": 3, "Te 5s": 1, "the rest": 1}, "states_at_the_fermi_level_per_eV_per_atom_of_its_element": {"Pa 6d": 0.075, "Pa 5f": 1.52, "Te 5s": 0.014, "Te 5p": 0.17, "Cl 3p": 0.027}}, "structure": {"cell": {"a": 6.967, "b": 13.302, "c": 7.237, "beta": 114.31}, "sites": [["Pa", "4g", 0, 0.146, 0], ["Te", "4i", 0.1347, 0, 0.3723], ["Te", "4i", 0.3838, 0, 0.1384], ["Cl", "8j", 0.206, 0.2193, 0.7629]], "relaxed_in": "r²SCAN+rVV10", "starting_structure": "a calculated one from the Alexandria database"}, "ground_state": {"method": "r²SCAN+rVV10", "program": "our DFT code", "energy_above_hull_meV_per_atom": 28, "magnetic_order": "antiferromagnetic", "kind_of_order_is_decided_in_this_method": false}, "notes_on_the_results": {"notes": ["Part of Pa 6d lies far down, among the s bands, which pull its lower mark down to −14.1 eV, and can pull its centre too, which comes out at −5.18 eV, so neither is given as a value.", "Within 1.5 eV of the Fermi level the density of states, per eV and atom and averaged over about 0.1 eV, is highest (3.89) at +1.10 eV. It stays above half of that from +0.78 to +1.28 eV. Within 1.5 eV of the Fermi level it is lowest (0.15) at −0.25 eV.", "The remaining notes are on the crystal's structure and ground state.", "The magnetic order is undecided, since the lowest states are too close to rank with confidence.", "In its magnetic order, a distortion strains the crystal by up to 0.2% and shifts atoms by up to 0.01 Å, which is averaged out in the structure that is given.", "Spin–orbit coupling takes the ground state's density of states at the Fermi level from 0.41 to 0.51 per eV per atom."]}, "run_times": {"this_property": ["Our DFT code, r²SCAN+rVV10 single point with density of states (20 atoms, 100 k-points, 540-point k-mesh for the density of states, spin-polarised): 2.9 min on 16 vCPUs (AMD EPYC)."]}}